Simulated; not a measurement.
{"formula": "Sr3Ga3SbSi2O14", "space_group": "P321", "property": "point defect", "of": {"defect": "W on Sb's site"}, "method": {"name": "HSE06 supercell at one k-point, with the atoms held where r²SCAN left them after a search in PBEsol, and corrected for its size", "program": "VASP 6.6.1, with our DFT code for the band gap and the permittivities, and pydefect 0.10.1 for the correction"}, "notes": ["Charges from +1 to −1 were calculated, in a supercell of 69 atoms whose images lie 9.7 Å apart. There, at one mean-value k-point, away from Γ, VASP relaxed eleven defect structures with PBEsol, and then, with r²SCAN, the best at each charge that the defect held. A relaxation stops, often at its first step in the second functional, once it is predicted to gain under 4 meV more in the first or 8 meV in the second, and that gain is counted. One that runs out of steps may have up to 50 meV left. The size correction (after Kumagai and Oba) uses a static permittivity of 10.7 to 16.2 by axis.", "Where W has a partly filled d or f shell, its levels are less sure, since its structures and spins come from semilocal functionals, and a hybrid too can misplace such a shell.", "Each charge's spin was chosen at a k-point that splits degenerate levels, and in PBEsol unless another came close there, so a higher one may be the true one. Only the nearest neighbours are listed, so longer bonds may be left out.", "Spin–orbit coupling is left out, though it is strong in the 5d shell of W, so any level or spin that involves that shell is less sure.", "The remaining notes are on the crystal's structure and ground state.", "The gap in r²SCAN is typically 20 to 30% too narrow, by our tests."], "caution": "Some of these results are doubtful; see the notes after them.", "structure": {"cell": {"a": 8.286, "c": 5.091}, "sites": [["Sr", "3e", 0.4324, 0, 0], ["Ga", "3f", 0.7493, 0, 0.5], ["Sb", "1a", 0, 0, 0], ["Si", "2d", "1/3", "2/3", 0.4674], ["O", "2d", "1/3", "2/3", 0.7812], ["O", "6g", 0.094, 0.2223, 0.7711], ["O", "6g", 0.1681, 0.6952, 0.3348]], "relaxed_in": "r²SCAN", "starting_structure": "a calculated one from the Materials Cloud three-dimensional crystals database, as copied in the data set Massive Atomic Diversity"}, "values": {"host_band_gap_eV": 5.51, "stable_charges": [1, 0, -1], "transition_levels": [{"charges": "+1/0", "above_valence_band_eV": 3.98, "below_conduction_band_eV": 1.54}, {"charges": "0/-1", "above_valence_band_eV": 4.95, "below_conduction_band_eV": 0.56}]}, "ground_state": {"method": "r²SCAN", "program": "our DFT code", "energy_above_hull_meV_per_atom": 0, "magnetic_order": "none"}, "notes_on_the_results": {"notes": ["VASP then ran HSE06 on three of the defect's structures and on the perfect cell, with the atoms held. Those are the states that were stable in r²SCAN or might become so, with any other spin that lay lowest in PBEsol but that neither of the two could hold, and the hybrid hasn't tested any other charge. The valence-band top is the perfect cell's highest level, moved by r²SCAN's step from its k-point to the true top, and the gap of 5.5 eV is HSE06's by our DFT code. These values leave out spin–orbit coupling, which hardly changes the ground state's gap.", "As the Fermi level rises through the gap, the defect's charge goes from +1 to 0, then −1. (+1/0) lies 3.98 eV above the valence-band top and 1.54 eV below the conduction-band bottom. (0/−1) lies 4.95 eV above the valence-band top and 0.56 eV below the conduction-band bottom.", "Counting from the valence-band top, the study from r²SCAN's energies, in the same gap, has (+1/0) at 4.21 eV; (0/−1) at 5.04 eV.", "At a charge of +1, it has 6 O at 1.92 Å, where Sb had 6 O at 1.98 Å. At a charge of 0, with one unpaired electron and 85% of the atoms' spin on one W, it has 6 O at 1.93 to 2.04 Å, where Sb had 6 O at 1.98 Å. At a charge of −1, with two unpaired electrons and 88% of the atoms' spin on one W, it has 6 O at 1.96 to 2.09 Å, where Sb had 6 O at 1.98 Å.", "HSE06 often makes so wide a gap too narrow, by a few tenths of an eV or, in the widest, by over 2 eV, so levels may lie further from one edge or both than is given, and one just inside the true gap may be missed."], "on_the_method": {"known_error": "Twenty donors' levels were 0.13 eV from measured ones on average, but the eight deeper than 0.1 eV were 0.3 off and the worst 1.2."}}, "run_times": {"this_property": ["Our DFT code, r²SCAN single point (23 atoms, 36 k-points): 17 s on 4 vCPUs (AMD EPYC).", "Our DFT code, HSE06 single point with band energies (23 atoms, 36 k-points, bands at 2 k-points): 90 s on 16 vCPUs (AMD EPYC).", "Our DFT code, r²SCAN single point with band energies (23 atoms, 72 k-points, bands at 4 k-points): 17 s on 4 vCPUs (AMD EPYC).", "Our DFT code, r²SCAN DFPT Γ-point phonons, permittivity and Born charges with their ground state (23 atoms, 36 k-points, further k-points of its own for the field's response): 61 s on 16 vCPUs (AMD EPYC).", "pydefect, finite-size charge corrections, 12 runs: 2 s each on 4 vCPUs, summing to 24 s.", "Its runs, timed or not, include those on the perfect crystal, and the semilocal search for the defect's structures."]}}